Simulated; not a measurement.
{"formula": "CsPdF6", "space_group": "R-3m", "property": "magnetic ground state among collinear orders", "method": {"name": "r²SCAN", "program": "dft", "known_error": "On oxides and halides that come out as metals without a U in our tests, it told rightly whether a magnet has a net moment or is an antiferromagnet in 25 of 44, and gave moments to 32 of 38 that have no magnetic order. Its competing phases and elements may have used any of our builds. Put on one zero, their energies agreed within 0.13 meV per atom in nine of ten, but about one magnetic run in fifty ended in another state."}, "notes": ["The moments are spins alone, and a site's is that within a sphere whose radius is about 0.4 of its atom's shortest bond.", "Without a U, r²SCAN can turn an insulating oxide or halide with moments into a metal.", "r²SCAN can give a metal moments that are too large, or that the real one lacks, and can choose the wrong order."], "caution": "Some of these results are doubtful; see the notes after them.", "values": {"magnetic_order": "ferromagnetic", "kind_of_order_is_decided_in_this_method": true, "net_moment_μB_per_formula_unit": 1.0, "magnetisation_T": 0.081, "site_moments_μB": {"Pd": 0.37, "F": 0.09}, "spin_polarisation_at_fermi_level_percent": -100, "whole_band_gap_of_the_insulating_spin_eV": 2.94, "list_of_orders": [{"order": "parallel spins", "energy_meV_per_magnetic_atom": 0}, {"order": "spins opposed in 1/3 of the Pd–Pd pairs at 5.29 Å and 1/3 at 6.99 Å", "energy_meV_per_magnetic_atom": 12.2}, {"order": "spins opposed in 1/3 of the Pd–Pd pairs at 5.29 Å and 2/3 at 6.99 Å", "energy_meV_per_magnetic_atom": 14.8}, {"order": "spins opposed in 2/3 of the Pd–Pd pairs at 5.29 Å and 2/3 at 6.99 Å", "energy_meV_per_magnetic_atom": 26}, {"order": "spins opposed in all of the Pd–Pd pairs at 5.29 Å and none at 6.99 Å", "energy_meV_per_magnetic_atom": 53}]}, "structure": {"cell": {"a": 7.934, "c": 7.915}, "sites": [["Cs", "3a", 0, 0, 0], ["Pd", "3b", 0, 0, 0.5], ["F", "18h", 0.1109, 0.8891, 0.6386]], "relaxed_in": "r²SCAN", "starting_structure": "a calculated one from the Alexandria database"}, "ground_state": {"method": "r²SCAN", "program": "dft", "energy_above_hull_meV_per_atom": 8}, "notes_on_the_results": {"notes": ["By their coarse meshes of k-points, the list's energies can be several meV off.", "The polarisation is averaged over about 0.1 eV, and is negative since it favours the minority spin.", "The crystal lies 8 meV per atom above another structure of this formula, one from our own calculations in space group R-3.", "This is the lowest state found from eight collinear starts. The list's distances and energies, per Pd, are from rougher runs with fewer k-points, on the structure relaxed from parallel spins. With the two compared states relaxed and with the full k-points, the best other state (spins opposed in 1/3 of the pairs at 5.29 Å and 2/3 at 6.99 Å) lies 10.6 meV per Pd higher. The list leaves out the state without moments, which lies at +101.", "The Pd ions lie on a symmetry axis and, by a rough count from the net moment, may have their d level partly filled. Uniform strains that split it led to no clearly lower state, but no run started from a Jahn–Teller distortion that alternates from ion to ion. So r²SCAN could have missed a gap that needs such a distortion, or an order of the orbitals or charges.", "It is a half-metal, with its gap in the majority spin."]}}